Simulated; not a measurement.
{"formula": "CoInTeO6", "space_group": "P312", "property": "lattice thermal conductivity", "of": {"temperature_K": 600}, "method": {"name": "the phonons' Boltzmann equation with three-phonon, four-phonon and isotope scattering, and wave-like tunnelling between branches, on forces from r²SCAN+U", "program": "The DFT code, phono3py 4.13 and FourPhonon 1.3, with our own scripts for the force constants", "known_error": "In our test of r²SCAN near 300 K on 44 crystals that are bonded in three dimensions, it lay typically 13% above single crystals' measured values and 50% above polycrystals', and one in ten was off by a factor of 2."}, "notes": ["The crystal is taken as perfectly ordered, and any mixing of its elements on one kind of site, as in a solid solution, would usually lower the conductivity, and greatly if their masses differ widely.", "The conductivity is a mean over directions, for the perfect lattice as it is at 0 K, whether or not that survives to this temperature.", "The force constants were fitted to the forces in 158 randomly displaced supercells, with Born charges found by perturbation theory with r²SCAN+U.", "The strongest bonds set the cubic forces' share, which says little of a loosely held atom.", "The carriers' medians are weighted by the heat that each mode carries, and that of the free path needn't be the product of the other two. These medians follow whichever modes still carry the heat, so more scattering can raise them.", "Branches are counted from the lowest at each wavevector.", "The phonons' mesh has 1,331 wavevectors, and a listed mode's share of the heat is that of all its equivalent wavevectors together. The modes nearest Γ also stand for the longer waves that the mesh misses, so their shares, and those of the lowest frequencies, depend on the mesh.", "Tunnelling between branches is in the conductivity, and is left out of the shares of the heat and of the medians.", "Wavevectors q are in the reciprocal axes of the conventional cell.", "The values leave out spin–orbit coupling.", "The remaining notes are on the crystal's structure and ground state.", "In a compound of low-spin Fe, Co or Ni without moments, the gap in r²SCAN+U can be too wide as well as too narrow."], "values": {"conductivity_W_per_m_K": 9.0, "conductivity_by_axis_W_per_m_K": {"a": 9.7, "b": 9.7, "c": 7.8}, "isotopically_pure_conductivity_W_per_m_K": 9.1, "conductivity_in_100_nm_grains_W_per_m_K": 6.0, "conductivity_by_axis_within_one_100_nm_grain_W_per_m_K": {"a": 6.3, "b": 6.3, "c": 5.4}, "frequency_below_which_heat_is_carried_in_100_nm_grains_cm-1": {"50%": 100, "90%": 263}, "percent_of_heat_by_the_lowest_three_branches_in_100_nm_grains": 76, "lattice_thermal_diffusivity_mm2_per_s": 2.7, "isochoric_heat_capacity_MJ_per_m3_K": 3.39, "heat_carriers": {"median_free_path_nm": 35, "median_speed_km_per_s": 3.4, "median_lifetime_ps": 9.2, "percent_of_heat_capacity_that_carries_half_the_heat": 0.88}, "frequency_below_which_heat_is_carried_cm-1": {"50%": 86, "90%": 213}, "percent_of_heat_by_frequency_cm-1": {"0 to 50": 17, "50 to 100": 47, "100 to 150": 20, "150 to 200": 5, "200 to 250": 4, "250 to 300": 3, "over 300": 5}, "percent_of_heat_by_branch": {"1": 25, "2": 26, "3": 32, "4": 2, "5": 1, "6": 2, "7 to 27": 11}, "modes_that_carry_the_most_heat": [{"branch": 3, "at": "q = (1/11, 0, 0)", "equivalent_wavevectors": 6, "frequency_cm-1": 51, "speed_km_per_s": 7.2, "lifetime_ps": 40, "percent_of_heat": 8.0}, {"branch": 1, "at": "q = (1/11, 0, 1/11)", "equivalent_wavevectors": 12, "frequency_cm-1": 33, "speed_km_per_s": 3.4, "lifetime_ps": 65, "percent_of_heat": 5.0}, {"branch": 3, "at": "q = (1/11, 0, 1/11)", "equivalent_wavevectors": 12, "frequency_cm-1": 64, "speed_km_per_s": 6.6, "lifetime_ps": 15, "percent_of_heat": 4.2}, {"branch": 2, "at": "q = (1/11, 0, 0)", "equivalent_wavevectors": 6, "frequency_cm-1": 28, "speed_km_per_s": 4.0, "lifetime_ps": 46, "percent_of_heat": 2.8}, {"branch": 3, "at": "q = (0, 0, 1/11)", "equivalent_wavevectors": 2, "frequency_cm-1": 39, "speed_km_per_s": 5.8, "lifetime_ps": 60, "percent_of_heat": 2.7}, {"branch": 3, "at": "q = (1/11, 1/11, 0)", "equivalent_wavevectors": 6, "frequency_cm-1": 87, "speed_km_per_s": 6.7, "lifetime_ps": 16, "percent_of_heat": 2.1}, {"branch": 2, "at": "q = (1/11, 0, 1/11)", "equivalent_wavevectors": 12, "frequency_cm-1": 37, "speed_km_per_s": 3.8, "lifetime_ps": 21, "percent_of_heat": 2.0}, {"branch": 3, "at": "q = (2/11, 0, 1/11)", "equivalent_wavevectors": 12, "frequency_cm-1": 106, "speed_km_per_s": 6.1, "lifetime_ps": 9.2, "percent_of_heat": 1.8}], "heat_capacity_weighted_anharmonic_linewidth_percent_of_frequency": 1.5, "cubic_forces_at_classical_thermal_displacements_percent_of_harmonic": 18, "four_phonon_percent_of_heat_carrying_phonons_scattering": 7, "tunnelling_percent_of_conductivity": 3}, "structure": {"cell": {"a": 4.982, "c": 4.623}, "sites": [["Co", "1a", 0, 0, 0], ["In", "1d", "1/3", "2/3", 0.5], ["Te", "1e", "2/3", "1/3", 0], ["O", "6l", 0.3301, 0.0239, 0.7729]], "relaxed_in": "r²SCAN+U (U = 2.3 eV on Co)", "starting_structure": "a guess, made by putting other elements into another crystal's structure, and relaxing or resizing it with learned potentials"}, "ground_state": {"method": "r²SCAN+U", "program": "dft", "energy_above_hull_meV_per_atom": 0, "magnetic_order": "none"}, "notes_on_the_results": {"notes": ["The conductivity would be 7% higher without four-phonon scattering, and unchanged in the relaxation-time approximation.", "Our own correction for the longest sound waves, which phono3py's mesh samples poorly, gives 11% of the conductivity.", "The grains' walls are taken to scatter every phonon. The conductivity in grains includes 0.28 W/(m K) of tunnelling, which was calculated again with the walls' scattering added to the modes' widths. The values by axis within one grain include tunnelling.", "Tunnelling isn't calculated again for the mean values without four-phonon scattering and with one isotope of each element, but is held at 0.28 W/(m K).", "By the fitted force constants, the lowest optical mode at Γ is 158 cm⁻¹, moving the atoms mostly along c, with 51% of its kinetic energy on In, 37% on O and 11% on Co; and the lowest mode of the waves that double the cell, at L, is 90 cm⁻¹, with 58% of its kinetic energy on In and 26% on Te. A mode can be low because its atoms are heavy, so these shares needn't show which atom is held most loosely.", "A separate calculation of its harmonic spectrum, by frozen waves, found no imaginary mode at its own wavevectors."]}, "run_times": {"this_property": ["Drawing of randomly displaced supercells: 2 s on 4 vCPUs (AMD EPYC).", "r²SCAN+U single point, 162 runs: from 7 s (27 atoms, 9 k-points) to 29 s (45 atoms, 12 k-points) on 4 vCPUs (AMD EPYC), summing to 44 min.", "r²SCAN+U DFPT permittivity and Born charges with their ground state (9 atoms, 150 k-points, further k-points of its own for the field's response): 19 s on 16 vCPUs (AMD EPYC).", "phono3py and FourPhonon, phonon Boltzmann transport with three-phonon scattering and randomly sampled four-phonon processes, after a fit of force constants to given forces (9 atoms, 1,331 three-phonon q-points): 5.2 min on 16 vCPUs (AMD EPYC).", "Together these used 4.4 vCPU-hours."]}}